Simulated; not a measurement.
{"formula": "K3TlLa2O6", "space_group": "C2/m", "property": "electric field gradients and quadrupole couplings", "method": {"name": "r²SCAN", "program": "dft", "known_error": "In our tests on 74 crystals, 83 quadrupole couplings of various elements lay typically 10% from the measured ones, and within 25% four times in five, though small ones can be far off."}, "notes": ["The gradients are for atoms at rest. Vzz is the tensor's principal value of largest size. A coupling is the size of eQVzz/h, for the isotope's tabulated quadrupole moment Q (Stone, IAEA, INDC(NDS)-0833, 2021). A site's number counts its element's sites in the structure's order.", "Spin–orbit coupling is left out, which can move the gradients at and beside Tl. In our tests it moved some heavy elements' by next to nothing, and Bi's in Bi₂Se₃ by over half.", "We haven't compared a gradient at Tl with measurement, so the known error doesn't cover it.", "The remaining notes are on the crystal's structure and ground state.", "The gap in r²SCAN is typically 20 to 30% too narrow, by our tests."], "structure": {"cell": {"a": 6.259, "b": 10.845, "c": 6.576, "beta": 108.31}, "sites": [["K", "2a", 0, 0, 0], ["K", "4g", 0, 0.34, 0], ["Tl", "2d", 0, 0.5, 0.5], ["La", "4h", 0, 0.1672, 0.5], ["O", "4i", 0.2403, 0, 0.6965], ["O", "8j", 0.2285, 0.3373, 0.6987]], "relaxed_in": "r²SCAN", "starting_structure": "a calculated one from the Alexandria database"}, "values": {"sites": {"K1": {"Vzz_1e21_V_per_m2": -3.04, "asymmetry": 0.26, "isotope": "39K", "quadrupole_coupling_size_MHz": 4.43, "highest_NQR_line_MHz": 2.24}, "K2": {"Vzz_1e21_V_per_m2": -2.89, "asymmetry": 0.1, "isotope": "39K", "quadrupole_coupling_size_MHz": 4.21, "highest_NQR_line_MHz": 2.11}, "Tl": {"Vzz_1e21_V_per_m2": 7.69, "asymmetry": 0.16}, "La": {"Vzz_1e21_V_per_m2": 16.1, "asymmetry": 0.01, "Vzz_axis": "at 59° to its shortest bond (to O)", "isotope": "139La", "quadrupole_coupling_size_MHz": 80.0, "highest_NQR_line_MHz": 17.1}, "O1": {"Vzz_1e21_V_per_m2": 6.8, "asymmetry": 0.1, "isotope": "17O", "quadrupole_coupling_size_MHz": 4.21, "highest_NQR_line_MHz": 1.26}, "O2": {"Vzz_1e21_V_per_m2": 6.72, "asymmetry": 0.12, "isotope": "17O", "quadrupole_coupling_size_MHz": 4.16, "highest_NQR_line_MHz": 1.24}}}, "ground_state": {"method": "r²SCAN", "program": "dft", "energy_above_hull_meV_per_atom": 40, "magnetic_order": "none"}, "run_times": {"this_property": ["r²SCAN single point with electric field gradients (12 atoms, 192 k-points): 40 s on 4 vCPUs (Intel Xeon)."]}}